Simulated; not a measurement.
{"formula": "TaMn2", "space_group": "P6_3/mmc", "property": "surface energy and work function", "of": {"face": "(1 0 -1 1)", "terminations": ["TaMn, with Mn at 0.35 Å beneath it as cut", "Ta, with 2 Mn at 0.55 Å beneath it as cut"]}, "method": {"name": "r²SCAN on a slab", "program": "dft", "known_error": "In our r²SCAN tests on four faces of Fe and Ni, work functions were 0.25 to 1.0 eV too low, and Fe's mean surface energy matched measurement; other magnets' are untested."}, "notes": ["The slab was started in the crystal's magnetic order, and no other was tried at the face.", "The surface stress is rough: in our test on one face of a metal, it went from 0.8 to 1.9 N/m with the mesh and the thickness.", "The moments are sizes, for each element's outermost atoms, however deep those lie. Each is within a sphere whose radius is about 0.4 of its atom's shortest bond, so a change in that bond at the face changes the value by that alone.", "The slab's two sides differ, so its energy and stress are their means, and any pair of numbers is in the order of the terminations.", "The slab is bare and stoichiometric. A learned potential (PET-OMat) chose its cut and starting positions, from which r²SCAN relaxed it, with its middle held. A reconstruction may have been missed, and no other thickness was tried.", "The values leave out spin–orbit coupling.", "The remaining notes are on the crystal's structure and ground state.", "A non-collinear magnetic order, of which none was calculated, may be lower.", "r²SCAN can give a metal moments that are too large, or that the real one lacks, and can choose the wrong order."], "caution": "The crystal's structure or ground state is in some doubt; see the notes after the results.", "structure": {"cell": {"a": 4.972, "c": 7.988}, "sites": [["Ta", "4f", "1/3", "2/3", 0.0683], ["Mn", "2a", 0, 0, 0], ["Mn", "6h", 0.8284, 0.6568, 0.25]], "relaxed_in": "r²SCAN", "starting_structure": "a calculated one from the Materials Project", "slab": {"atoms": 72, "thickness_A": 11.4, "surface_cell": {"a": 9.44, "b": 9.89, "gamma": 74.3}}}, "values": {"mean_surface_energy_J_per_m2": 2.66, "work_function_eV": [4.25, 4.12], "mean_tensile_surface_stress_averaged_over_directions_N_per_m": 0.7, "outer_atoms_move_out_from_slab_middle_A": [{"Ta": -0.22, "Mn": 0.15}, {"Ta": -0.32}], "moment_within_spheres_of_topmost_atoms_μB": [{"Mn": 3.84}, {"Mn": 3.47}], "their_moment_within_spheres_in_the_crystal_μB": [{"Mn": 2.76}, {"Mn": 2.75}]}, "ground_state": {"method": "r²SCAN", "program": "dft", "energy_above_hull_meV_per_atom": 0, "magnetic_order": "antiferromagnetic"}, "notes_on_the_results": {"notes": ["The cut breaks 42.3 Ta–Mn (2.85 to 2.95 Å), 15.6 Mn–Mn (2.38 to 2.57 Å) and 6.7 Ta–Ta (2.90 to 3.15 Å) bonds per nm², for the two new faces together.", "Another cut of this face gives 2.65 J/m², as the mean of its two sides.", "The remaining notes are on the crystal's structure and ground state.", "In its magnetic order, a distortion strains the crystal by up to 1.1% and shifts atoms by up to 0.06 Å, which is averaged out in the structure that is given."]}, "run_times": {"this_property": ["The learned potential PET-OMat, first guess at the structure, which DFT may not use (24 atoms): 12 s on 4 vCPUs (AMD EPYC).", "The learned potential PET-OMat, screening and relaxations of candidate slabs, 4 runs (at most 96 atoms): from 53 s (1 face) to 3.3 min (7 faces) on 16 vCPUs (Intel Xeon), summing to 6.8 min.", "r²SCAN relaxation in a fixed cell, 5 runs (spin-polarised, cell with vacuum): from 3.3 min (48 atoms, 40 k-points, 6 steps) to 12 min (72 atoms, 16 k-points, 7 steps) on 16 vCPUs (Intel Xeon), summing to 40 min.", "r²SCAN single point, 9 runs (spin-polarised): from 50 s (24 atoms, 616 k-points) to 12 min (72 atoms, 36 k-points, cell with vacuum) on 16 vCPUs (Intel Xeon), summing to 35 min.", "Together these used 22 vCPU-hours.", "These runs were for 5 cuts of its faces together."]}}